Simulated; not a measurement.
{"formula": "Ti3O3N2", "space_group": "Cmcm", "property": "point defect", "of": {"defect": "N vacancy"}, "method": {"name": "DD-RSH-CAM supercell at one k-point, with the atoms held where r²SCAN left them after a search in PBEsol, and corrected for its size", "program": "VASP 6.6.1, with our DFT code for the band gap and the permittivities, and pydefect 0.10.1 for the correction", "known_error": "Seven anion vacancies' levels were 0.2 eV from measured ones on average."}, "notes": ["Charges from +3 to +1 were calculated, in a supercell of 80 atoms whose images lie 9.7 Å apart. There, at one mean-value k-point, away from Γ, VASP relaxed five defect structures with PBEsol, and then, with r²SCAN, the best at each charge that the defect held. A relaxation stops, often at its first step in the second functional, once it is predicted to gain under 4 meV more in the first or 8 meV in the second, and that gain is counted. One that runs out of steps may have up to 50 meV left. The size correction (after Kumagai and Oba) uses a static permittivity of 22 to 58 by axis.", "VASP then ran DD-RSH-CAM on three of the defect's structures and on the perfect cell, with the atoms held. Those are the states that were stable in r²SCAN or might become so, and the hybrid hasn't tested any other charge. The valence-band top is the perfect cell's highest level, moved by r²SCAN's step from its k-point to the true top, and the gap of 3.2 eV is DD-RSH-CAM's by our DFT code. DD-RSH-CAM's share of exact exchange falls from 100% at short range to 13% at long range, which is the inverse of the crystal's electronic permittivity, and is half way between at 0.3 Å. Where a band edge is made of d levels whose shell isn't full, DD-RSH-CAM's gap can be far too wide: by 1 to 3 eV in the monoxides from MnO to NiO (Liu et al., 2020, J. Phys.: Condens. Matter 32, 015502). In our tests it is 0.7 eV too wide in TiO₂, whose shell is empty, and in LiCoO₂, whose cobalt has no moment, it is 6.5 eV where HSE06 gives 4.2.", "The remaining notes are on the crystal's structure and ground state.", "The gap in r²SCAN is typically 20 to 30% too narrow, by our tests."], "caution": "Some of these results are doubtful; see the notes after them.", "structure": {"cell": {"a": 3.814, "b": 9.749, "c": 9.833}, "sites": [["Ti", "4c", 0, 0.1992, 0.25], ["Ti", "8f", 0, 0.1433, 0.5528], ["O", "4c", 0, 0.7511, 0.25], ["O", "8f", 0, 0.0449, 0.118], ["N", "8f", 0, 0.3071, 0.0772]], "relaxed_in": "r²SCAN", "starting_structure": "a calculated one from the Materials Project"}, "values": {"host_band_gap_eV": 3.24, "stable_charges": null, "transition_levels": [{"charges": "+3/+1", "above_valence_band_eV": 2.31, "below_conduction_band_eV": 0.93}, {"charges": "+1/0", "above_valence_band_eV": null, "below_conduction_band_eV": null}]}, "ground_state": {"method": "r²SCAN", "program": "our DFT code", "energy_above_hull_meV_per_atom": 14, "magnetic_order": "none"}, "notes_on_the_results": {"notes": ["The study in r²SCAN has these doubts. With the Fermi level at the valence-band top, O on N's site and a distant vacancy of O together cost 0.7 eV less, so there this vacancy may turn into such a pair. No charge more negative than +1 was calculated. The defect may rearrange again to take more carriers, so which of those are stable isn't known. The hybrid ran only on its structures, so a level beside a charge of 0 isn't settled here either.", "As the Fermi level rises through the gap, the defect's charge seems to go from +3 to +1, then 0. (+3/+1) lies 2.31 eV above the valence-band top and 0.93 eV below the conduction-band bottom. It takes more than one electron at once, but there the charge +2 lies 0.01 eV higher, so near that a negative U isn't shown. (+1/0) isn't settled: at a charge of 0, its electron might trap itself in so polar a crystal, and no distortion that would trap it was calculated. It isn't known whether the defect can turn negative.", "Counting from the valence-band top, the study from r²SCAN's energies, in HSE06's gap of 2.7 eV, has (+3/+1) at 1.92 eV; (+1/0) not settled. That puts (+3/+1) 0.81 eV below HSE06's conduction-band bottom. Not all of that study's levels are settled.", "At a charge of +3, its 4 nearest Ti (at first 1.98 to 2.05 Å away) move about 0.25 Å outwards. At a charge of +1, its 4 nearest Ti (at first 1.98 to 2.05 Å away) move about 0.1 Å outwards.", "Another form of this crystal is 4 meV per atom lower, so this one may be unstable to a distortion that this supercell can't hold."]}, "run_times": {"this_property": ["Our DFT code, r²SCAN DFPT permittivity and Born charges with their ground state (16 atoms, 80 k-points, further k-points of its own for the field's response): 17 s on 16 vCPUs (AMD EPYC).", "Our DFT code, RPA@r²SCAN dielectric matrix at one q-point with its ground state (16 atoms, 3 k-points, 762 empty bands, 150 eV screening cutoff): 11 s on 16 vCPUs (AMD EPYC).", "Our DFT code, DD-RSH-CAM single point (16 atoms, 81 k-points): 69 s on 16 vCPUs (AMD EPYC).", "Our DFT code, DD-RSH-CAM's screened stand-in single point with band energies (16 atoms, 81 k-points, bands at 3 k-points): 94 s on 16 vCPUs (AMD EPYC).", "Our DFT code, r²SCAN single point (16 atoms, 48 k-points): 15 s on 4 vCPUs (Intel Xeon).", "Our DFT code, HSE06 single point with band energies (16 atoms, 81 k-points, bands at 3 k-points): 98 s on 16 vCPUs (AMD EPYC).", "Our DFT code, r²SCAN single point with band energies (16 atoms, 108 k-points, bands at 4 k-points): 11 s on 4 vCPUs (AMD EPYC).", "Our DFT code, r²SCAN DFPT Γ-point phonons, permittivity and Born charges with their ground state (16 atoms, 80 k-points, further k-points of its own for the field's response): 36 s on 16 vCPUs (AMD EPYC).", "pydefect, finite-size charge corrections, 11 runs: 2 to 4 s each on 4 vCPUs (AMD EPYC), summing to 28 s.", "Its runs, timed or not, include those on the perfect crystal, and the semilocal search for the defect's structures."]}}